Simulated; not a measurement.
{"title": "Selective deposition: binding and first reactions of PhCOOH [benzoic acid] on amorphous Al₂O₃ with 7.2 OH per nm²", "notation": "A star marks what is bound to the surface.", "series": [{"series": "Selective deposition: PhCOOH [benzoic acid] on each surface", "what_changes": "the surface"}, {"series": "Selective deposition: each inhibitor on amorphous Al₂O₃ with 7.2 OH per nm²", "what_changes": "the inhibitor"}], "method": {"slab": "The slab was cut from a glass that the learned potential PET-MAD-S 1.6 quenched from the melt, and that r²SCAN+rVV10 relaxed to zero stress. Its lower part is held, and carries three split water molecules. That potential placed the water, and annealed the slab, and r²SCAN+rVV10 then chose among several forms. For this record DFT relaxed all but the 52 held atoms of the slab's 111 (Al₃₆H₁₄O₆₁), in a periodic cell of 10.36 by 10.70 Å at 90° (1.11 nm²) that is 32.5 Å high.", "dft": "Plane-wave PAW DFT, with a cutoff of 540 eV (around which the plane waves fade out), the Γ point alone, Gaussian smearing of 0.01 eV and a dipole correction. Each gas is one molecule in a box, at the same cutoff. Structures were converged on r²SCAN+rVV10's own forces, to 0.03 eV/Å unless a doubt says otherwise, by our optimiser, in which a learned potential only chooses the next point. Each energy is then a single point with a search for lower electronic states, magnetic ones included. The values in HSE06-D3(BJ), optB88-vdW, rev-vdW-DF2 and ωB97M-V are such single points on r²SCAN+rVV10's structures, and not those methods' own minima or saddles.", "search_for_poses": "Poses of the whole molecule were proposed by the learned potential PET-MAD-S 1.6.0 and another learned potential, from 240 starts and by brief heating. DFT relaxed 7 of the lowest. The bound state is the lowest that stayed whole, of those and of the reactions' own starts, and a lower one may exist.", "search_for_reactions": "The sorts of reaction were chosen by rule, from the molecule's groups and the face's sites. Each was searched with the potential PET-MAD (PET-MAD-S 1.6, learned from r²SCAN without spin), with D3(BJ) added, from many docked starts at a few sites of each kind and from the lowest poses, by climbing from half-made bonds and by driving them. A second search with a learned potential proposed further paths. DFT followed the likeliest paths of the likeliest sorts, going by their tops and by how firmly their products are held. A product is its own path's, and a lower one may lie at another site. A saddle has a negative curvature in DFT, and was followed down on both sides. No barrier was searched for between the gas, the bound state and a path's own start, unless its outcome or doubts say so. A lower path, or another reaction altogether, may exist.", "warnings": "The optimiser's points go through the program's interface for dynamics, which can warn of a trajectory's energy whenever the search jumps to an unrelated structure. A real change of electronic state at a given structure shows against its single point, and is then listed as a doubt.", "states": "All of these are r²SCAN+rVV10's, unless a key names another method. An atom's number is its place in the cell, and a bonded neighbour is any atom within about 1.3 times the sum of the covalent radii, which at a saddle can be a mere contact. Energies count from the surface before the step, with any arriving gas far away. An imaginary wavenumber is from DFT's curvature along a direction that the optimiser's model gave, so its size is a lower limit. A slab's gap and edges are those of the whole thin slab at its k-points, surface states and underside included, so they aren't the material's own. Where a molecule has no bound empty level, its LUMO is a state of its box. The dipole is the whole cell's, and is positive where its positive end is on top. Positions are those of the molecule and the atoms that hold it, with the vacuum along +z."}, "known_errors": ["This method's transition states missed our check against measurements: r²SCAN+rVV10 put 18 of 19, mostly of small molecules on silicon and metals, lower against the gas than experiments do, and was off by 0.38 eV on average (76% of their mean size, or 3.7 decades in a rate at 250 °C), and rev-vdW-DF2 by 0.30 eV (59%). A second check judged r²SCAN+rVV10's mean errors by pass marks that we fixed beforehand. Its measurements are mostly of small molecules, and its desorptions mostly of weakly bound ones, near 200 K. The 55 free-energy barriers to desorption from metals were 22% off, mostly too high, which passes, but is no better than guessing one value for all (rev-vdW-DF2 was 30% off, mostly too low, and misses). Without Au and Ag r²SCAN+rVV10's error is 32%, which would miss. The 31 on bare oxides and graphite were 18% off, which passes (rev-vdW-DF2 was 29% off, and misses). The 20 prefactors of desorption were 1.5 decades off, mostly too high, which only just passes, but is no better than guessing one value for all. The 16 free-energy barriers to a first reaction on metals were 26% off, mostly too low, which misses (rev-vdW-DF2 was 26% off, mostly too low, and misses). The 14 free-energy barriers to a layer's decomposition on metals were 51% off, mostly too high, which misses, and is no better than guessing one value for all (rev-vdW-DF2 was 50% off, and misses). The worst was four times too high, in a perfect layer that left its fragments no free site, and 3 more layers gave no value. The 10 chances that a precursor reacts at a collision were 4.2 decades off, too high in 8, which misses, and is no better than guessing one value for all (rev-vdW-DF2 was 4.0 decades off, too high in 8, and misses). About half of those references are our estimates from the dose that saturates a face, whereas the calculation is for its best site. The 12 chances that H₂ or CH₄ reacts at a collision with a metal were 1.6 decades off, too high in 12, which passes (rev-vdW-DF2 was 1.0 decades off, too high in 10, and passes). The 43 full layers' densities were 27% off, which misses. On metals the outcome was right for 42 of 43 molecules that react on heating, and 18 of 27 that leave whole, which misses. Another 5 of its slowest cases hadn't ended. No rate was checked for a precursor of Mo, Ru or Hf, on a native oxide, or for any precursor on a layer.", "In r²SCAN+rVV10, 39 bound states moved by 0.02 eV on average (1% of the binding), and by 0.2 eV at most. The tops of 34 fastest reactions moved by 0.11 eV (11% of the barrier): four were lower by 0.1 to 0.5 eV, and three were higher, the worst by 0.8 and 1.2 eV. Once a slower reaction's top fell by 0.5 eV, which made it the fastest. Both searches share their potentials and their rules for sites, so they can miss the same path.", "Outside the rates, energies are electronic ones, extrapolated to no smearing, with no zero-point, thermal or entropy terms and no spin–orbit coupling. They hold for this slab and coverage, and the slab's size wasn't varied for this case.", "The face is one ideal slab, without steps, defects or impurities other than any that its description names, and it carries one such molecule in each cell.", "These are calculated steps on ideal slabs, and no forecast of whether or where a film grows, even where the methods agree. A rule that we built on such steps called 22 of 50 published cases of selective deposition rightly (44%), where always saying “no selectivity” gets 25.", "The Al₂O₃ slab isn't in its lowest form. The values here count from the slab as it was prepared, unless they say otherwise."], "doubts": ["This is one patch of 1.1 nm² of one glass, whose sites differ from each other and from other patches'.", "Some of these results are doubtful; see the notes after them."], "binding": {"value": {"quantity": "adsorption energy, which is negative where it binds. With its sign turned it's the barrier to desorption, if none lies in the way of adsorption", "eV": {"r²SCAN+rVV10": -1.67, "HSE06-D3(BJ)": -1.62, "optB88-vdW": -1.62, "rev-vdW-DF2": -1.47, "ωB97M-V": -1.61}, "agreement": "The slab's 5 methods with dispersion agree on the sign, and span 0.20 eV, or 12% of r²SCAN+rVV10's value."}, "relaxed_poses_above_the_lowest_in_r²SCAN+rVV10_eV": "0.00, 0.05, 0.09, 0.10, 0.17, 0.24, 0.33. These are the relaxations' own energies, before any search for a lower magnetic state.", "held_by": "1 bond between its O and the face's Al and 1 hydrogen bond between its H and the face's O", "shortest_distances_Å": {"its O to the face's Al": 1.89, "its H to the face's O": 1.37}, "its_most_stretched_bond": "O–H, by 14%", "states": {"the surface alone": {"bonded_neighbours_Å": {"Al89": "O90 1.82, O81 1.85, O71 1.85, O56 1.88, O78 1.93", "O106": "H107 0.96, Al75 1.71"}, "bader_charges_e": {"Al89": 2.59, "O106": -1.44}, "gap_eV": {"r²SCAN+rVV10": 4.59, "HSE06-D3(BJ)": 5.68}, "band_edges_from_the_vacuum_eV": {"r²SCAN+rVV10": {"highest_filled": -6.72, "lowest_empty": -2.14}, "HSE06-D3(BJ)": {"highest_filled": -7.6, "lowest_empty": -1.92}}, "dipole_e_Å": -0.24}, "the free molecule": {"bonded_neighbours_Å": {"O112": "C113 1.21", "H121": "O114 0.97"}, "bader_charges_e": {"O112": -1.22, "H121": 0.6}, "homo_lumo_gap_eV": {"r²SCAN+rVV10": 4.55, "HSE06-D3(BJ)": 5.33}}, "the bound molecule": {"bonded_neighbours_Å": {"Al89": "O90 1.79, O112 1.89, O71 1.89, O81 1.90, O78 1.96, O56 2.21", "O106": "H107 0.96, Al75 1.79", "O112": "C113 1.26, Al89 1.89", "H121": "O114 1.10"}, "bader_charges_e": {"Al89": 2.61, "O106": -1.37, "O112": -1.36, "H121": 0.67, "sum over the atoms from the gas": -0.08}, "gap_eV": {"r²SCAN+rVV10": 3.61, "HSE06-D3(BJ)": 4.79}, "dipole_e_Å": 0.27}}, "vibrations": {"method": "r²SCAN+rVV10, harmonic, with imaginary wavenumbers written as negative", "moving_atoms": "C7H8O5", "zero_point_energy_less_the_reactants_eV": 0.0, "wavenumbers_per_cm": [3868, 3200, 3187, 3180, 3170, 3156, 2645, 1800, 1633, 1618, 1571, 1519, 1475, 1430, 1372, 1367, 1335, 1298, 1212, 1199, 1182, 1139, 1103, 1044, 1022, 1020, 1006, 973, 967, 873, 846, 837, 813, 735, 729, 708, 679, 653, 629, 553, 514, 493, 449, 445, 414, 408, 386, 373, 333, 279, 262, 251, 183, 159, 142, 91, 76, 70, 35, 19]}, "positions_Å": "O56 8.64 5.98 13.51; O71 8.95 6.82 15.94; Al75 9.17 2.53 15.70; O78 6.49 7.14 14.88; O81 6.00 4.70 14.92; Al89 7.59 5.61 15.42; O90 8.65 4.17 15.32; O106 9.81 2.88 17.34; H107 9.97 2.17 17.96; O112 7.16 5.34 17.24; C113 7.92 5.56 18.22; O114 8.91 4.82 18.56; C115 7.66 6.76 19.05; C116 6.56 7.57 18.74; C117 6.33 8.73 19.45; C118 7.21 9.10 20.47; C119 8.30 8.30 20.78; C120 8.53 7.13 20.07; H121 9.22 3.97 17.94; H122 5.91 7.28 17.93; H123 5.48 9.35 19.21; H124 7.03 10.02 21.03; H125 8.98 8.60 21.57; H126 9.39 6.51 20.29"}, "reactions": [{"sort": "condensation of its O–H with the face's O–H group", "equation": "OH* + PhCOOH → C₇H₅O₂* + H₂O", "reacting_bonds": {"where_the_path's_search_began": "in place of an OH bonded to one Al, with the acid's other O binding", "bonds_to_form": ["H121–O106", "Al75–O112"], "bonds_to_break": ["O114–H121"], "bonds_free_to_break_or_stay": ["Al75–O106"]}, "outcome": "Two saddles were found on the path. Another proposed path has a saddle 0.10 eV lower in r²SCAN+rVV10, but was passed over, as its product was poorer or its other stages higher or not found. The product has a lower form, which DFT relaxed from another start, and the way to it wasn't calculated.", "doubts": ["Some of these results are doubtful; see the notes after them."], "values": [{"quantity": "barrier, from the bound molecule to the highest saddle", "eV": {"r²SCAN+rVV10": 0.49, "HSE06-D3(BJ)": 0.44, "optB88-vdW": 0.41, "rev-vdW-DF2": 0.45, "ωB97M-V": 0.46}, "agreement": "The slab's 5 methods with dispersion span 0.08 eV, or 16% of r²SCAN+rVV10's value."}, {"quantity": "energy of the highest saddle, from the reactants apart", "eV": {"r²SCAN+rVV10": -1.18, "HSE06-D3(BJ)": -1.18, "optB88-vdW": -1.21, "rev-vdW-DF2": -1.02, "ωB97M-V": -1.15}, "agreement": "The slab's 5 methods with dispersion agree on the sign, and span 0.19 eV, or 16% of r²SCAN+rVV10's value."}, {"quantity": "reaction energy with all the products on the surface, from the reactants apart", "eV": {"r²SCAN+rVV10": -1.27, "HSE06-D3(BJ)": -1.24, "optB88-vdW": -1.27, "rev-vdW-DF2": -1.07, "ωB97M-V": -1.21}, "agreement": "The slab's 5 methods with dispersion agree on the sign, and span 0.20 eV, or 16% of r²SCAN+rVV10's value."}, {"quantity": "reaction energy with the by-product in the gas, from the reactants apart", "eV": {"r²SCAN+rVV10": -0.8, "HSE06-D3(BJ)": -0.92, "optB88-vdW": -0.83, "rev-vdW-DF2": -0.65, "ωB97M-V": -0.87}, "agreement": "The slab's 5 methods with dispersion agree on the sign, and span 0.27 eV, or 34% of r²SCAN+rVV10's value."}, {"quantity": "the same, with the product in its settled form", "eV": {"r²SCAN+rVV10": -0.95, "HSE06-D3(BJ)": -0.97, "optB88-vdW": -0.92, "rev-vdW-DF2": -0.78, "ωB97M-V": -1.05}, "agreement": "The slab's 5 methods with dispersion agree on the sign, and span 0.27 eV, or 28% of r²SCAN+rVV10's value."}, {"quantity": "desorption energy of the by-product, which includes the surface's relaxation afterwards, with no barrier searched for", "eV": {"r²SCAN+rVV10": 0.47, "HSE06-D3(BJ)": 0.32, "optB88-vdW": 0.43, "rev-vdW-DF2": 0.42, "ωB97M-V": 0.34}, "agreement": "The slab's 5 methods with dispersion agree on the sign, and span 0.15 eV, or 32% of r²SCAN+rVV10's value."}], "states": [{"state": "the path's start", "is": "a minimum", "energy_eV": -1.6, "lengths_Å": {"H121–O106": 1.53, "Al75–O112": 3.65, "O114–H121": 1.05, "Al75–O106": 1.77}, "bonded_neighbours_Å": {"Al75": "O90 1.76, O106 1.77, O77 1.84, O100 1.89, O79 2.14", "O106": "H107 0.96, Al75 1.77", "O112": "C113 1.25, Al89 1.91", "O114": "H121 1.05, C113 1.29", "H121": "O114 1.05"}, "bader_charges_e": {"Al75": 2.59, "O106": -1.39, "O112": -1.36, "O114": -1.23, "H121": 0.66, "sum over the atoms from the gas": -0.06}, "gap_eV": {"r²SCAN+rVV10": 3.48, "HSE06-D3(BJ)": 4.66}, "dipole_e_Å": 0.21, "other_bonds_since_the_reactants": "Al89–O112 formed"}, {"state": "saddle 1", "is": "a saddle", "energy_eV": -1.18, "lengths_Å": {"H121–O106": 1.53, "Al75–O112": 2.58, "O114–H121": 1.03, "Al75–O106": 1.76}, "angles_deg": {"O114–H121–O106": 168, "Al75–O106–H121": 111, "O106–Al75–O112": 81}, "imaginary_wavenumber_per_cm": 49, "bonded_neighbours_Å": {"Al75": "O90 1.76, O106 1.76, O100 1.84, O77 1.88", "O106": "H107 0.96, Al75 1.76", "O112": "C113 1.23", "O114": "H121 1.03, C113 1.31", "H121": "O114 1.03"}, "bader_charges_e": {"Al75": 2.59, "O106": -1.4, "O112": -1.28, "O114": -1.23, "H121": 0.66}, "gap_eV": {"r²SCAN+rVV10": 4.23, "HSE06-D3(BJ)": 5.3}, "dipole_e_Å": -0.09}, {"state": "intermediate 1", "is": "a minimum", "energy_eV": -1.25, "lengths_Å": {"H121–O106": 1.38, "Al75–O112": 2.03, "O114–H121": 1.09, "Al75–O106": 1.79}, "other_bonds_since_the_reactants": "Al75–O79 parted"}, {"state": "saddle 2", "is": "a saddle", "energy_eV": -1.24, "lengths_Å": {"H121–O106": 1.24, "Al75–O112": 1.98, "O114–H121": 1.18, "Al75–O106": 1.82}, "angles_deg": {"O114–H121–O106": 165, "Al75–O106–H121": 106, "O106–Al75–O112": 87}, "imaginary_wavenumber_per_cm": 179, "bonded_neighbours_Å": {"Al75": "O90 1.78, O106 1.82, O100 1.85, O77 1.95, O112 1.98", "O106": "H107 0.96, H121 1.24, Al75 1.82", "O112": "C113 1.26, Al75 1.98", "O114": "H121 1.18, C113 1.27", "H121": "O114 1.18, O106 1.24"}, "bader_charges_e": {"Al75": 2.6, "O106": -1.36, "O112": -1.35, "O114": -1.22, "H121": 0.65}, "gap_eV": {"r²SCAN+rVV10": 3.97, "HSE06-D3(BJ)": 5.14}, "dipole_e_Å": 0.03, "other_bonds_since_the_reactants": "Al75–O79 parted"}, {"state": "the path's end", "is": "a minimum", "energy_eV": -1.27, "lengths_Å": {"H121–O106": 1.05, "Al75–O112": 1.89, "O114–H121": 1.46, "Al75–O106": 1.89}, "bonded_neighbours_Å": {"Al75": "O90 1.78, O100 1.86, O106 1.89, O112 1.89, O77 1.94", "O106": "H107 0.97, H121 1.05, Al75 1.89", "O112": "C113 1.29, Al75 1.89", "O114": "C113 1.25", "H121": "O106 1.05"}, "bader_charges_e": {"Al75": 2.6, "O106": -1.35, "O112": -1.38, "O114": -1.23, "H121": 0.66}, "gap_eV": {"r²SCAN+rVV10": 4.25, "HSE06-D3(BJ)": 5.28}, "dipole_e_Å": -0.09, "other_bonds_since_the_reactants": "Al75–O79 parted"}, {"state": "the surface after the step", "is": "a minimum", "lengths_Å": {"Al75–O112": 1.79}, "bonded_neighbours_Å": {"Al75": "O90 1.79, O112 1.79, O77 1.87, O79 1.88, O100 1.91", "O112": "C113 1.29, Al75 1.79", "O114": "C113 1.24"}, "bader_charges_e": {"Al75": 2.6, "O112": -1.4, "O114": -1.27}, "gap_eV": {"HSE06-D3(BJ)": 5.22}, "band_edges_from_the_vacuum_eV": {"r²SCAN+rVV10": {"highest_filled": -6.58, "lowest_empty": -2.28}, "HSE06-D3(BJ)": {"highest_filled": -7.14, "lowest_empty": -1.92}}, "dipole_e_Å": -0.17, "other_bonds_since_the_reactants": "O69–H108 formed, and O79–H108 parted"}, {"state": "the leaving gas", "is": "a molecule of H₂O", "lengths_Å": {"H121–O106": 0.96}, "bonded_neighbours_Å": {"O106": "H121 0.96, H107 0.96", "H121": "O106 0.96"}, "bader_charges_e": {"O106": -1.13, "H121": 0.57}, "homo_lumo_gap_eV": {"r²SCAN+rVV10": 7.22, "HSE06-D3(BJ)": 7.97}}, {"state": "the settled product", "bonded_neighbours_Å": {"Al75": "O90 1.78, O112 1.83, O77 1.84, O100 1.91, O79 1.92", "O112": "C113 1.29, Al75 1.83", "O114": "C113 1.25, Al63 2.29"}, "bader_charges_e": {"Al75": 2.6, "O112": -1.38, "O114": -1.3}, "gap_eV": {"r²SCAN+rVV10": 4.14, "HSE06-D3(BJ)": 5.33}, "dipole_e_Å": 0.19}], "positions_Å": {"saddle 1": "Al75 9.02 2.55 16.00; O77 9.40 1.02 14.98; O90 8.68 4.11 15.27; O100 7.61 1.46 16.49; O106 10.21 2.64 17.29; H107 11.14 2.62 17.06; O112 7.66 3.90 17.73; C113 8.27 4.74 18.39; O114 9.52 4.58 18.77; C115 7.66 6.04 18.77; C116 6.41 6.37 18.23; C117 5.86 7.62 18.45; C118 6.53 8.53 19.27; C119 7.76 8.20 19.83; C120 8.33 6.96 19.57; H121 9.87 3.76 18.27; H122 5.90 5.63 17.61; H123 4.91 7.89 17.99; H124 6.09 9.50 19.46; H125 8.27 8.91 20.47; H126 9.30 6.70 19.98", "the surface after the step": "Al75 9.22 2.53 15.66; O77 9.48 0.80 15.00; O79 10.49 2.89 14.32; O90 8.64 4.19 15.35; O100 7.67 1.62 16.30; O112 10.14 2.70 17.18; C113 10.99 3.64 17.46; O114 12.20 3.57 17.16; C115 10.49 4.85 18.16; C116 9.20 4.88 18.70; C117 8.73 6.04 19.29; C118 9.53 7.18 19.34; C119 10.82 7.15 18.80; C120 11.29 5.98 18.22; H122 8.58 4.00 18.64; H123 7.73 6.07 19.72; H124 9.16 8.08 19.80; H125 11.45 8.03 18.83; H126 12.29 5.94 17.80"}, "notes_on_the_results": {"doubts": ["Its top has no imaginary vibration among the atoms that were moved, so it's very flat, or needs more of the face to move.", "By the surface after the step, O79–H108 parted too. The energies include that."]}}, {"sort": "scission of its O–H bond", "equation": "PhCOOH → C₇H₅O₂* + H*, by O–H scission", "reacting_bonds": {"where_the_path's_search_began": "with the molecule's H brought to an O atom bonded to three Al, and its O to an Al atom bonded to five O, across the bond between those", "bonds_to_form": ["H121–O90", "O112–Al89"], "bonds_to_break": ["O114–H121"], "bonds_free_to_break_or_stay": ["O90–Al89"]}, "outcome": "One saddle was found on the path. At the path's start a proton had already moved. Driven back in DFT, that crossed a saddle at about -1.57 eV in r²SCAN+rVV10, which isn't clearly above the rest of the path. The product has a lower form, which a learned potential found and DFT relaxed, and the way to it wasn't calculated. The reaction energy is that form's.", "doubts": ["Some of these results are doubtful; see the notes after them."], "values": [{"quantity": "barrier, from the bound molecule to the highest saddle", "eV": {"r²SCAN+rVV10": 0.3, "HSE06-D3(BJ)": 0.33, "optB88-vdW": 0.33, "rev-vdW-DF2": 0.29, "ωB97M-V": 0.32}, "agreement": "The slab's 5 methods with dispersion span 0.04 eV, or 13% of r²SCAN+rVV10's value."}, {"quantity": "energy of the highest saddle, from the reactants apart", "eV": {"r²SCAN+rVV10": -1.38, "HSE06-D3(BJ)": -1.29, "optB88-vdW": -1.29, "rev-vdW-DF2": -1.18, "ωB97M-V": -1.29}, "agreement": "The slab's 5 methods with dispersion agree on the sign, and span 0.20 eV, or 14% of r²SCAN+rVV10's value."}, {"quantity": "reaction energy with all the products on the surface, from the reactants apart", "eV": {"r²SCAN+rVV10": -1.73, "HSE06-D3(BJ)": -1.77, "optB88-vdW": -1.78, "rev-vdW-DF2": -1.55, "ωB97M-V": -1.8}, "agreement": "The slab's 5 methods with dispersion agree on the sign, and span 0.25 eV, or 14% of r²SCAN+rVV10's value."}], "states": [{"state": "the saddle", "is": "a saddle", "energy_eV": -1.38, "lengths_Å": {"H121–O90": 1.22, "O112–Al89": 1.89, "O114–H121": 1.23, "O90–Al89": 1.91}, "angles_deg": {"O114–H121–O90": 165, "Al89–O90–H121": 90, "O90–Al89–O112": 94}, "imaginary_wavenumber_per_cm": 523, "bonded_neighbours_Å": {"Al89": "O71 1.87, O81 1.88, O112 1.89, O78 1.91, O90 1.91, O56 2.13", "O90": "H121 1.22, Al75 1.89, Al89 1.91, Al54 1.99", "O112": "C113 1.27, Al89 1.89", "O114": "H121 1.23, C113 1.27", "H121": "O90 1.22, O114 1.23"}, "bader_charges_e": {"Al89": 2.6, "O90": -1.62, "O112": -1.35, "O114": -1.23, "H121": 0.63, "sum over the atoms from the gas": -0.14}, "gap_eV": {"r²SCAN+rVV10": 3.97, "HSE06-D3(BJ)": 5.2}, "dipole_e_Å": 0.09, "other_bonds_since_the_reactants": "O69–H108 formed, and O79–H108 parted"}, {"state": "the settled product", "bonded_neighbours_Å": {"Al89": "O112 1.80, O71 1.85, O81 1.87, O78 1.91, O90 1.95, O56 2.40", "O90": "H121 0.98, Al89 1.95, Al75 1.98, Al54 2.02", "O112": "C113 1.30, Al89 1.80", "O114": "C113 1.23", "H121": "O90 0.98"}, "bader_charges_e": {"Al89": 2.6, "O90": -1.51, "O112": -1.4, "O114": -1.26, "H121": 0.62}, "gap_eV": {"r²SCAN+rVV10": 4.23, "HSE06-D3(BJ)": 5.03}, "dipole_e_Å": -0.31}], "notes_on_the_results": {"doubts": ["By the path's start, O79–H108 parted too. The energies include that."]}}], "rates": {"about": "Rates are by transition-state theory, from each named method's energies on r²SCAN+rVV10's structures, with a value for each temperature. The spread is the range of the methods' logarithms. rev-vdW-DF2 and optB88-vdW are close kin, so their agreement shows little. Gases are ideal, with their translation, rigid rotation, symmetry number and spin. Calculated vibrations are r²SCAN+rVV10's harmonic ones, of the whole molecule and of the surface's light atoms that it engages. A small imaginary one counts as real, and any under 50 cm⁻¹ is raised to that. Estimated vibrations come from a rule of ours, which turns a gas's rigid motions into soft vibrations and is fitted to calculated ones, so their prefactors are only typical ones. On 919 calculated states, most of them outside that fit, it misses the free energy's thermal part by 12% on average (about 13-fold in a rate at 280 °C), and by far more with bulky ligands, so it's shifted to match a like calculated state where there is one. Every site is taken to cover 0.2 nm², to match the calculated one, to ignore its neighbours and to trap each molecule that strikes it while it's empty. Desorption follows from that by detailed balance. “At once” marks a constant over kT/h, about 10¹³ s⁻¹, where this theory fails and no spread is given. A reaction's rate is how fast an unreacted site is converted for good, if that were its only reaction. A product can fall back until its by-product leaves, or until a further step uses it up, which is assumed to take a second. Only the time that a site spends unreacted is counted, so a rate can exceed that step's. The rate includes the wait for a molecule, so it can't exceed the collisions, and methods that all reach that limit may still differ on the barrier. Tunnelling, other conformers and a weakly bound molecule's free gliding are left out, so the spread isn't the whole error. These are single steps on an ideal face, and not rates of growth.", "celsius": [150, 250, 350, 450], "gas_pressure_Pa": 10, "log10_collisions_with_a_site_per_second": [4.4, 4.3, 4.3, 4.2], "the_whole_molecule": {"vibrations": "calculated", "entropy_of_adsorption_J_per_mol_K_at_250_C_and_1_bar": -208, "desorption": {"log10_prefactor_per_second_at_250_C": 19.0, "arrhenius_activation_energy_eV_at_250_C": {"r²SCAN+rVV10": 1.63, "rev-vdW-DF2": 1.42, "optB88-vdW": 1.58, "HSE06-D3(BJ)": 1.58, "ωB97M-V": 1.56}, "log10_rate_constant_per_second": {"r²SCAN+rVV10": [-0.4, 3.3, 5.8, 7.6], "rev-vdW-DF2": [2.0, 5.3, 7.5, 9.0], "optB88-vdW": [0.2, 3.8, 6.2, 7.9], "HSE06-D3(BJ)": [0.2, 3.8, 6.2, 8.0], "ωB97M-V": [0.4, 3.9, 6.3, 8.1], "spread": [2.4, 2.0, 1.7, 1.4]}}, "log10_share_of_sites_taken_if_it_did_not_react": {"r²SCAN+rVV10": [0.0, 0.0, -1.5, -3.3], "rev-vdW-DF2": [0.0, -1.0, -3.2, -4.8], "optB88-vdW": [0.0, -0.1, -1.9, -3.7], "HSE06-D3(BJ)": [0.0, -0.1, -1.9, -3.7], "ωB97M-V": [0.0, -0.2, -2.1, -3.8], "spread": [0.0, 1.0, 1.7, 1.5]}}, "reactions": [{"equation": "OH* + PhCOOH → C₇H₅O₂* + H₂O", "vibrations": "calculated and estimated", "over_its_transition_state_from_the_bound_molecule": {"log10_prefactor_per_second_at_250_C": 13.6, "arrhenius_activation_energy_eV_at_250_C": {"r²SCAN+rVV10": 0.52, "rev-vdW-DF2": 0.48, "optB88-vdW": 0.44, "HSE06-D3(BJ)": 0.47, "ωB97M-V": 0.49}, "log10_rate_constant_per_second": {"r²SCAN+rVV10": [7.4, 8.6, 9.4, 10.0], "rev-vdW-DF2": [7.9, 9.0, 9.7, 10.3], "optB88-vdW": [8.3, 9.3, 10.0, 10.5], "HSE06-D3(BJ)": [8.1, 9.1, 9.8, 10.4], "ωB97M-V": [7.8, 8.9, 9.7, 10.2], "spread": [0.9, 0.7, 0.6, 0.5]}}, "log10_reverse_rate_constant_per_second": {"r²SCAN+rVV10": [11.5, 11.8, 12.0, 12.2], "rev-vdW-DF2": [11.9, 12.1, 12.3, 12.4], "optB88-vdW": [11.9, 12.1, 12.3, 12.4], "HSE06-D3(BJ)": [11.9, 12.1, 12.3, 12.4], "ωB97M-V": [11.7, 12.0, 12.2, 12.3], "spread": [0.4, 0.3, 0.3, 0.2]}, "desorption_of_its_by_product": {"log10_prefactor_per_second_at_250_C": 15.8, "arrhenius_activation_energy_eV_at_250_C": {"r²SCAN+rVV10": 0.42, "rev-vdW-DF2": 0.37, "optB88-vdW": 0.39, "ωB97M-V": 0.29}, "log10_rate_constant_per_second": {"r²SCAN+rVV10": [10.8, 11.8, 12.4, 12.8], "rev-vdW-DF2": [11.4, 12.2, 12.8, "at once"], "optB88-vdW": [11.2, 12.1, 12.6, 13.1], "HSE06-D3(BJ)": [12.5, "at once", "at once", "at once"], "ωB97M-V": [12.3, 12.9, "at once", "at once"], "spread": [1.7, null, null, null]}}, "log10_chance_that_a_colliding_molecule_reacts_before_it_leaves": {"r²SCAN+rVV10": [0.0, 0.0, 0.0, 0.0], "rev-vdW-DF2": [0.0, 0.0, 0.0, 0.0], "optB88-vdW": [0.0, 0.0, 0.0, 0.0], "HSE06-D3(BJ)": [0.0, 0.0, 0.0, 0.0], "ωB97M-V": [0.0, 0.0, 0.0, 0.0], "spread": [0.0, 0.0, 0.0, 0.0]}, "log10_rate_per_site_per_second_if_it_were_the_only_reaction": {"r²SCAN+rVV10": [4.4], "rev-vdW-DF2": [4.4], "optB88-vdW": [4.4], "HSE06-D3(BJ)": [4.4], "ωB97M-V": [4.4]}}, {"equation": "PhCOOH → C₇H₅O₂* + H*, by O–H scission", "note": "By r²SCAN+rVV10 at 150 °C its product mostly falls back, so its rate rests on the assumed further step, and would be higher if that is quicker.", "vibrations": "calculated", "over_its_transition_state_from_the_bound_molecule": {"log10_prefactor_per_second_at_250_C": 13.6, "log10_rate_constant_per_second": {"r²SCAN+rVV10": [10.4, 11.0, 11.4, 11.7], "rev-vdW-DF2": [10.5, 11.1, 11.5, 11.8], "optB88-vdW": [10.0, 10.6, 11.1, 11.5], "HSE06-D3(BJ)": [9.9, 10.6, 11.1, 11.5], "ωB97M-V": [10.1, 10.8, 11.2, 11.6], "spread": [0.6, 0.5, 0.4, 0.3]}}, "log10_rate_per_site_per_second_if_it_were_the_only_reaction": {"r²SCAN+rVV10": [0.2, 0.2, -1.3, -3.1], "rev-vdW-DF2": [0.5, -0.5, -2.7], "optB88-vdW": [1.3, 1.0, -0.9, -2.8], "HSE06-D3(BJ)": [1.2, 0.9, -1.0, -2.8], "ωB97M-V": [1.8, 1.3, -0.8, -2.6]}}]}, "notes_on_the_results": {"doubts": ["One of the face's protons moved to, or well towards, another atom under the bound molecule. The binding includes that, and no barrier to it was searched for."]}, "run_times": ["placing of the adsorbate's starts, by geometry alone: 5 s on 4 vCPUs (AMD EPYC).", "relaxations with a learned potential, and not DFT, 2 runs (126 atoms): 2 to 39 s each on one shared H100.", "anneals by molecular dynamics, and relaxations with a learned potential, and not DFT, 3 runs (123 to 126 atoms): 28 to 49 s each on one shared H100.", "search for poses with the learned potential PET-MAD-S 1.6.0 and D3 (126 atoms): 2,257 s on 16 vCPUs (AMD EPYC).", "r²SCAN+rVV10 relaxation, with the learned potential PET-MAD choosing the steps, 16 runs (111 to 126 atoms): 35 to 721 s each on 16 vCPUs (AMD EPYC, Intel Xeon).", "r²SCAN+rVV10 single point, with a search for lower electronic states, 19 runs (111 to 126 atoms): 35 to 239 s each on 16 vCPUs (AMD EPYC, Intel Xeon).", "r²SCAN+rVV10 relaxation of a molecule in the DFT code, with the learned potential PET-MAD choosing the steps, 2 runs (3 to 15 atoms): 28 to 35 s each on 8 vCPUs (AMD EPYC, Intel Xeon).", "r²SCAN+rVV10 single point of a molecule in the DFT code, with a search for lower electronic states, 2 runs (3 to 15 atoms): 45 to 114 s each on 8 vCPUs (Intel Xeon).", "search for the step's paths with the learned potential PET-MAD and D3(BJ), 2 runs (126 atoms): 5,330 to 6,666 s each on 16 vCPUs (AMD EPYC).", "first guesses at the step's saddles with the learned potential PET-MAD and D3(BJ), 2 runs (126 atoms): 366 to 791 s each on 16 vCPUs (AMD EPYC, Intel Xeon).", "searches for saddles and their ends with a learned potential, and not DFT, 6 runs (126 atoms): 31 to 318 s each on one shared H100.", "turning groups about their bonds, with no energies, 2 runs: 3 to 4 s each on 4 vCPUs (Intel Xeon).", "checks of the proposed structures with the learned potential PET-MAD and D3(BJ), 2 runs (126 atoms): 393 to 489 s each on 8 vCPUs (AMD EPYC).", "r²SCAN+rVV10 search for saddles and their ends in the DFT code, with the learned potential PET-MAD choosing the steps, 2 runs (126 atoms): 626 to 1,484 s each on 32 vCPUs (AMD EPYC, Intel Xeon).", "rev-vdW-DF2 single point, with a search for lower electronic states, 4 runs (111 to 126 atoms): 29 to 94 s each on 16 vCPUs (AMD EPYC, Intel Xeon).", "optB88-vdW single point, with a search for lower electronic states, 4 runs (111 to 126 atoms): 38 to 52 s each on 16 vCPUs (AMD EPYC, Intel Xeon).", "HSE06-D3(BJ) single point, with a search for lower electronic states, 3 runs (123 to 126 atoms): 234 to 451 s each on 16 vCPUs (Intel Xeon).", "ωB97M-V single point, with a search for lower electronic states, 3 runs (123 to 126 atoms): 418 to 1,007 s each on 16 vCPUs (AMD EPYC, Intel Xeon).", "rev-vdW-DF2 single point of a molecule in the DFT code, with a search for lower electronic states, 2 runs (3 to 15 atoms): 16 to 95 s each on 8 vCPUs (Intel Xeon).", "optB88-vdW single point of a molecule in the DFT code, with a search for lower electronic states, 2 runs (3 to 15 atoms): 16 to 98 s each on 8 vCPUs (Intel Xeon).", "HSE06-D3(BJ) single point of a molecule in the DFT code, with a search for lower electronic states, 2 runs (3 to 15 atoms): 17 to 32 s each on 8 vCPUs (AMD EPYC, Intel Xeon).", "ωB97M-V single point of a molecule in the DFT code, with a search for lower electronic states, 2 runs (3 to 15 atoms): 51 to 119 s each on 8 vCPUs (AMD EPYC, Intel Xeon).", "HSE06-D3(BJ) single point, with a search for lower electronic states (111 atoms): 15 s on one H200.", "ωB97M-V single point, with a search for lower electronic states (111 atoms): 27 s on one H200.", "rev-vdW-DF2 single points on 3 structures in the DFT code, with a search for lower electronic states (126 atoms): 170 s on 16 vCPUs (Intel Xeon).", "optB88-vdW single points on 3 structures in the DFT code, with a search for lower electronic states (126 atoms): 147 s on 16 vCPUs (Intel Xeon).", "HSE06-D3(BJ) single points on 3 structures in the DFT code, with a search for lower electronic states (126 atoms): 456 s on 16 vCPUs (AMD EPYC).", "ωB97M-V single points on 3 structures in the DFT code, with a search for lower electronic states (126 atoms): 2,706 s on 16 vCPUs (Intel Xeon).", "rev-vdW-DF2 single points on 5 structures in the DFT code, with a search for lower electronic states (126 atoms): 451 s on 16 vCPUs (Intel Xeon).", "optB88-vdW single points on 5 structures in the DFT code, with a search for lower electronic states (126 atoms): 180 s on 16 vCPUs (AMD EPYC).", "HSE06-D3(BJ) single points on 5 structures in the DFT code, with a search for lower electronic states (126 atoms): 1,938 s on 16 vCPUs (Intel Xeon).", "ωB97M-V single points on 5 structures in the DFT code, with a search for lower electronic states (126 atoms): 7,072 s on 16 vCPUs (Intel Xeon).", "r²SCAN+rVV10 force constants by finite differences in the DFT code, 12 runs (111 to 126 atoms): 159 to 1,761 s each on 16 vCPUs (AMD EPYC, Intel Xeon).", "r²SCAN+rVV10 force constants by finite differences in the DFT code (15 atoms): 1,093 s on 8 vCPUs (Intel Xeon).", "r²SCAN+rVV10 search for saddles and their ends in the DFT code, with the learned potential PET-MAD choosing the steps (126 atoms): 1,805 s on 16 vCPUs (Intel Xeon)."]}